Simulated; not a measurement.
{"formula": "Sc5Ir4In", "space_group": "P4/mmm", "property": "Bader charges", "method": {"name": "r²SCAN, with Bader's analysis of the density", "program": "our DFT code", "known_error": "In our tests on over 100 crystals, our DFT code's and VASP's mean charges of an element differed by 0.01 e in the median, and by about 0.3 e at most, in perchlorates, where our DFT code's match a calculation with all the electrons."}, "notes": ["Sites are numbered by element in the order of the structure's list, and are given only where an element's atoms differ by 0.05 e or more.", "A Bader charge is not an oxidation state: in a salt it's usually smaller, and in an alloy it also counts how the atoms share the space.", "Our own script averages the atoms' charges, and gives any maximum of the density on a bond between two like atoms of a non-metal or metalloid to those atoms.", "Electrons between the atoms, as in an electride, count as an atom's unless the density has a maximum there.", "The values leave out spin–orbit coupling."], "structure": {"cell": {"a": 3.151, "c": 18.019}, "sites": [["Sc", "1a", 0, 0, 0], ["Sc", "2g", 0, 0, 0.1836], ["Sc", "2g", 0, 0, 0.3685], ["Ir", "2h", 0.5, 0.5, 0.0921], ["Ir", "2h", 0.5, 0.5, 0.2782], ["In", "1d", 0.5, 0.5, 0.5]], "relaxed_in": "r²SCAN", "starting_structure": "a calculated one from the Alexandria database"}, "values": {"mean_charges_e": {"Sc": 1.59, "Ir": -1.74, "In": -1.0}, "charges_of_unlike_sites_e": {"Sc1": 1.62, "Sc2": 1.63, "Sc3": 1.53, "Ir1": -1.67, "Ir2": -1.81}, "mean_basin_volumes_Å3": {"Sc": 10.2, "Ir": 24.4, "In": 30.4}}, "ground_state": {"method": "r²SCAN", "program": "our DFT code", "energy_above_hull_meV_per_atom": 0, "magnetic_order": "none"}, "run_times": {"this_property": ["Our DFT code, r²SCAN single point with Bader charges (10 atoms, 484 k-points): 29 s on 4 vCPUs (AMD EPYC)."]}}